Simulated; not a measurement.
{"formula": "TaNbNi", "space_group": "Fddd", "property": "relaxed structure and formation energy", "method": {"name": "r²SCAN", "program": "dft", "known_error": "On alloys and other crystals with few anions or none in our tests, it missed measured formation enthalpies by 0.05 eV per atom and volumes by 1.5% on average. Its competing phases and elements may have used any of our builds. Put on one zero, their energies agreed within 0.13 meV per atom in nine of ten, but about one magnetic run in fifty ended in another state."}, "notes": ["A learned potential took the relaxation's first steps, and DFT finished it. No distortion of lower symmetry was looked for, except any that an order of spins or orbitals brings, so the crystal may be unstable against one.", "The values with spin–orbit coupling rest on a further run, with no atom moved. All the others leave it out.", "The hull is built from a list of measured and predicted phases of these elements, in the same method. Most of those were relaxed by a learned potential and then loosely by DFT, which in a few left the potential's cell as it was.", "In our tests the cohesive energies of 22 transition metals missed by 0.4 eV per atom on average, and a compound carries its elements' errors in proportion.", "The states at the Fermi level are averaged over about 0.1 eV.", "The formation energy is relative to bcc Ta, bcc Nb and ferromagnetic fcc Ni."], "structure": {"origin_choice": 2, "cell": {"a": 5.059, "b": 8.432, "c": 17.471}, "sites": [["Ta", "16f", 0.125, 0.2974, 0.125], ["Nb", "16g", 0.125, 0.125, 0.5463], ["Ni", "16g", 0.125, 0.125, 0.0014]], "relaxed_in": "r²SCAN", "before_relaxation": {"source": "a calculated one from the Alexandria database", "space_group": "Fddd", "origin_choice": 2, "cell": {"a": 5.092, "b": 8.48, "c": 17.618}, "sites": [["Ta", "16f", 0.125, 0.2978, 0.125], ["Nb", "16g", 0.125, 0.125, 0.5465], ["Ni", "16g", 0.125, 0.125, 0.0016]]}}, "values": {"formation_energy_eV_per_atom": -0.193, "energy_above_hull_meV_per_atom": 18, "cohesive_energy_eV_per_atom": 6.54, "band_gap_eV": 0.0, "states_at_fermi_level_per_eV_per_atom": 1.15, "unenhanced_sommerfeld_coefficient_mJ_per_K2_per_mol_of_atoms": 2.7, "density_g_per_cm3": 11.86, "volume_Å3_per_atom": 15.52, "magnetic_order": "none", "formation_energy_with_spin_orbit_eV_per_atom": -0.198, "band_gap_with_spin_orbit_eV": 0.0, "states_at_fermi_level_with_spin_orbit_per_eV_per_atom": 1.08, "dimensions_of_bonding": 3, "is_polar": false, "nearest_neighbours_Å": {"Ni–Ni": 2.46, "Nb–Ni": 2.6, "Ta–Ni": 2.6}, "neighbours": {"Ta": "4 Ni (2 at 2.60 and 2 at 2.63 Å), 3 Ta (2 at 2.85 and 1 at 2.91 Å) and 8 Nb (2 at 3.09, 4 at 3.22 and 2 at 3.31 Å)", "Nb": "4 Ni (2 at 2.60 and 2 at 2.65 Å), 3 Nb (1 at 2.75 and 2 at 2.94 Å) and 8 Ta (2 at 3.09, 4 at 3.22 and 2 at 3.31 Å)", "Ni": "2 Ni at 2.46 Å, 4 Nb (2 at 2.60 and 2 at 2.65 Å) and 4 Ta (2 at 2.60 and 2 at 2.63 Å)"}, "lowest_mixture_of_other_formulas": [{"formula": "Nb2Ni", "space_group": "I4/mcm", "share_of_atoms": 0.5, "formation_energy_eV_per_atom": -0.169, "structure_is_by_analogy": true}, {"formula": "Ta2Ni", "space_group": "I4/mcm", "share_of_atoms": 0.5, "formation_energy_eV_per_atom": -0.253, "structure_is_from": "the Materials Project"}], "energy_above_that_mixture_meV_per_atom": 18}, "notes_on_the_results": {"notes": ["Another structure of this formula, one from Alexandria in space group Fmmm, lies 18 meV per atom below the crystal. That structure has a formation energy of −0.211 eV per atom and 15.5 Å³ per atom, and is listed with 6 atoms in its primitive cell. On its own mesh of k-points, that structure's gap is zero in r²SCAN.", "No lower state came from starting with parallel or opposed spins."]}, "run_times": {"relaxation_and_ground_state": ["The learned potential PET-OMat, first guess at the structure, which DFT may not use (12 atoms): 8 s on 4 vCPUs (Intel Xeon).", "r²SCAN single point, 16 runs (12 atoms): from 17 s (189 k-points, light settings) to 48 s (189 k-points, spin-polarised, light settings) on 4 vCPUs (Intel Xeon), summing to 8.9 min.", "r²SCAN single point, 4 runs (spin-polarised, light settings): from 16 s (12 atoms, 189 k-points) to 77 s (24 atoms, 120 k-points) on 16 vCPUs (Intel Xeon), summing to 2.5 min.", "r²SCAN relaxation (12 atoms, 256 k-points, 5 steps): 14 s on 16 vCPUs (Intel Xeon).", "r²SCAN single point with band energies (12 atoms, 256 k-points, bands at 215 k-points): 29 s on 16 vCPUs (Intel Xeon).", "r²SCAN single point with density of states (12 atoms, 96 k-points, 768-point k-mesh for the density of states): 17 s on 16 vCPUs (AMD EPYC).", "r²SCAN+SOC single point with density of states (12 atoms, 96 k-points, 768-point k-mesh for the density of states): 35 s on 16 vCPUs (Intel Xeon).", "Together these used 1.7 vCPU-hours."]}}